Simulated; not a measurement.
{"formula": "K3AuSe2", "space_group": "R-3c", "property": "dielectric response", "method": {"name": "r²SCAN perturbation theory for the field, and r²SCAN+rVV10 finite displacements for the vibrations, at 0 K", "program": "dft", "known_error": "In our tests against measurements, in r²SCAN, electronic permittivities under 5, in transition metals' compounds, were typically 10% off (4 crystals), and static ones under 20 were 4% off (85, mostly measured at room temperature)."}, "notes": ["The indices and the reflectance, at normal incidence, hold well below the gap and above the vibrations, and the polarisability is by Clausius and Mossotti's relation. A single permittivity is a mean over directions, and the single index and the reflectance follow from the mean electronic permittivity. The principal indices are listed lowest first, and the birefringence is their spread.", "Tensors have x along a and y in the plane of a and b, and a Born tensor is that of the atom at its site's listed position, with a row for each direction of the field.", "The listed frequencies are harmonic, at Γ and transverse, with each degenerate set given once. Stability away from Γ wasn't calculated.", "The values leave out spin–orbit coupling.", "The remaining notes are on the crystal's structure and ground state.", "The gap in r²SCAN+rVV10 is typically 20 to 30% too narrow, by our tests.", "With spin–orbit coupling a gap in r²SCAN+rVV10 is usually too narrow, so it needn't be nearer the real one than the gap without."], "values": {"static_permittivity": 6.2, "electronic_permittivity": 3.59, "ionic_permittivity": 2.61, "refractive_index": 1.89, "principal_refractive_indices": [1.757, 1.757, 2.143], "birefringence": 0.385, "reflectance_below_the_gap": 0.096, "electronic_polarisability_Å3_per_formula_unit": 22.5, "static_permittivity_tensor": [[5.09, 0, 0], [0, 5.09, 0], [0, 0, 8.43]], "electronic_permittivity_tensor": [[3.09, 0, 0], [0, 3.09, 0], [0, 0, 4.59]], "born_charges_e": [{"site": "K", "mean": 1.07, "tensor": [[1.12, 0, 0], [0, 1.07, 0.05], [0, 0.18, 1.04]]}, {"site": "Au", "mean": 0.09, "tensor": [[-0.71, -0.01, 0], [0.01, -0.71, 0], [0, 0, 1.67]]}, {"site": "Se", "mean": -1.65, "tensor": [[-1.28, -0.01, 0], [0.01, -1.28, 0], [0, 0, -2.39]]}], "infrared_active_frequencies_cm-1": [48, 74, 87, 93, 94, 107, 130, 140, 235], "permittivity_that_each_adds": [0.0, 0.09, 1.06, 0.15, 0.03, 0.01, 0.36, 0.7, 0.21], "other_optical_frequencies_cm-1": [53, 70, 79, 96, 106, 116, 120, 133, 137, 149, 207, 210, 239], "highest_polar_longitudinal_frequency_cm-1": 252}, "structure": {"cell": {"a": 8.836, "c": 18.083}, "sites": [["K", "18e", 0.2908, 0, 0.25], ["Au", "6b", 0, 0, 0], ["Se", "12c", 0, 0, 0.1344]], "relaxed_in": "r²SCAN+rVV10", "starting_structure": "a measured one from the Crystallography Open Database"}, "ground_state": {"method": "r²SCAN+rVV10", "program": "dft", "energy_above_hull_meV_per_atom": 0, "magnetic_order": "none"}, "notes_on_the_results": {"notes": ["Of the 2.61 that the ions add to the mean permittivity, 1.06 comes from the vibration at 87 cm⁻¹ (kinetic energy 79% K and 13% Au), 0.70 from that at 140 cm⁻¹ (62% K and 37% Se) and 0.36 from that at 130 cm⁻¹ (67% K and 33% Se). The polar vibrations' mean frequency, weighted by what each adds and taken over inverse squares, is 107 cm⁻¹. That leaves out those under 87 cm⁻¹, which together add only 0.09.", "The lowest optical vibration's kinetic energy is 82% Au and 13% Se, and the highest one's 61% Se and 39% Au.", "The structure's symmetry forbids piezoelectricity."]}, "run_times": {"this_property": ["r²SCAN+rVV10 finite-difference Γ-point phonons with their ground state (12 atoms, 50 k-points): 58 s on 16 vCPUs (AMD EPYC).", "r²SCAN DFPT permittivity and Born charges with their ground state (12 atoms, 50 k-points, further k-points of its own for the field's response): 28 s on 16 vCPUs (AMD EPYC).", "Together these used 23 vCPU-minutes."]}}